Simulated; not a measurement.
{"formula": "TlBrF2", "space_group": "C2/m", "property": "one free layer's structure and bands, and the energy to peel it off the crystal", "method": {"name": "r²SCAN+rVV10, with HSE06 for the gap that is marked so", "program": "dft", "known_error": "In our tests its exfoliation energies lay within the wide scatter of measurements for three crystals and 35% under the one measurement for a fourth, the gaps of 11 monolayers were on average a fifth narrower than tunnelling spectra give on a substrate (which itself narrows them), and the ionisation energies of three dichalcogenides were within 0.15 eV of the usual values on a substrate, so that with the narrow gaps their affinities came out 0.4 to 0.6 eV too large, while wide-gap BN's ionisation energy was 1.5 eV too small. Those tests were all without HSE06."}, "notes": ["Here k is in the reciprocal vectors of the layer's cell.", "The layer's other figures leave out spin–orbit coupling.", "The shortest contact between the crystal's layers is F–F.", "The layer was relaxed with about 14 Å of vacuum between its images, keeping its symmetry, and wasn't tested for distortions or unstable vibrations. Its cell is converged to about 0.3% by its stress, with any steps made between relaxations in fixed cells.", "The space group and the ground state are the bulk crystal's, as are the sizes of the errors in the later notes, though their warnings about the method hold for the layer too.", "The remaining notes are on the crystal's structure and ground state.", "The gap of a halide in r²SCAN+rVV10 is typically 25 to 35% too narrow, by our tests."], "caution": "Some of these results are doubtful; see the notes after them.", "structure": {"free_layer": {"layer_group_in_its_standard_setting": "c2/m11", "cell": {"a": 5.483, "b": 6.467, "gamma": 115.08}, "columns": ["element", "x", "y", "height_Å"], "atoms": [["Tl", 0.1592, 0.3184, 0.0], ["Tl", 0.8408, 0.6816, 0.0], ["Br", 0.1964, 0.0, -1.598], ["Br", 0.8036, 0.0, 1.598], ["F", 0.4685, 0.5988, -1.146], ["F", 0.8697, 0.4012, -1.146], ["F", 0.1303, 0.5988, 1.146], ["F", 0.5315, 0.4012, 1.146]], "relaxed_in": "r²SCAN+rVV10"}, "bulk_crystal": {"cell": {"a": 5.649, "b": 11.596, "c": 5.147, "beta": 95.97}, "sites": [["Tl", "4g", 0, 0.162, 0], ["Br", "4i", 0.2479, 0, 0.2829], ["F", "8j", 0.1958, 0.3001, 0.2249]], "relaxed_in": "r²SCAN+rVV10", "starting_structure": "a calculated one, made by putting other elements into a structure from the Materials Project or the Crystallography Open Database and relaxing it with the learned potential PET-OMat"}}, "values": {"exfoliation_energy_meV_per_Å2": 10.8, "exfoliation_energy_meV_per_atom": 44, "layer_band_gap_eV": 2.97, "layer_gap_is_direct": false, "layer_least_direct_gap_eV": 3.09, "layer_valence_top_at": "a point near k = (0.59, −0.28)", "layer_conduction_bottom_at": "Γ", "layer_band_gap_hse06_eV": 3.78, "layer_band_gap_with_spin_orbit_eV": 2.94, "layer_ionisation_energy_eV": 8.52, "layer_electron_affinity_eV": 5.55, "layer_magnetic_order": "none", "layer_thickness_between_outermost_nuclei_Å": 3.2, "layer_strain_when_freed_percent": {"least": -2.9, "greatest": 1.0}, "layer_spacing_in_the_crystal_Å": 5.12, "shortest_contact_between_layers_Å": 3.06}, "ground_state": {"method": "r²SCAN+rVV10", "program": "dft", "energy_above_hull_meV_per_atom": 58, "magnetic_order": "none"}, "notes_on_the_results": {"notes": ["Where the edges lie is less sure than the gap, since other valleys may come close.", "In HSE06, by the DFT code, at the same positions and without spin–orbit coupling, the layer's gap is 3.78 eV, direct or nearly so. The crystal's gap in HSE06 is 2.53 eV.", "In the DFT code's r²SCAN+rVV10, the layer's gap is 2.94 eV with spin–orbit coupling and 2.97 eV without."]}, "run_times": {"this_property": ["r²SCAN+rVV10 single point, 11 runs (8 atoms): from 6 s to 11 s (both of those: 96 k-points) on 4 vCPUs (AMD EPYC), summing to 89 s.", "r²SCAN+rVV10 relaxation in a fixed cell, 5 runs (8 atoms, 16 k-points, cell with vacuum): from 10 s (5 steps) to 19 s (6 steps) on 4 vCPUs (AMD EPYC), summing to 65 s.", "r²SCAN+rVV10 single point with band energies, 4 runs (8 atoms, bands at 35 k-points, cell with vacuum): from 7 s (25 k-points) to 10 s (24 k-points) on 16 vCPUs (AMD EPYC), summing to 32 s.", "r²SCAN+rVV10 single point with band energies, 4 runs (8 atoms, cell with vacuum): from 7 s (24 k-points, bands at 6 k-points) to 18 s (25 k-points, bands at 15 k-points) on 4 vCPUs (AMD EPYC), summing to 48 s.", "HSE06 single point with band energies (8 atoms, 24 k-points, bands at 3 k-points, cell with vacuum): 13 s on 32 vCPUs (AMD EPYC).", "HSE06 single point with band energies (8 atoms, 64 k-points, bands at 2 k-points): 12 s on 16 vCPUs (AMD EPYC).", "r²SCAN+rVV10+SOC single point with band energies (8 atoms, 12 k-points, bands at 13 k-points, cell with vacuum): 14 s on 16 vCPUs (AMD EPYC).", "Together these used 36 vCPU-minutes."]}}